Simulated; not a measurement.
{"formula": "Ag6InSb", "space_group": "P4/mmm", "property": "Bader charges", "method": {"name": "r²SCAN, with Bader's analysis of the density", "program": "our DFT code", "known_error": "In our tests on over 100 crystals, our DFT code's and VASP's mean charges of an element differed by 0.01 e in the median, and by about 0.3 e at most, in perchlorates, where our DFT code's match a calculation with all the electrons."}, "notes": ["Sites are numbered by element in the order of the structure's list, and are given only where an element's atoms differ by 0.05 e or more.", "A Bader charge is not an oxidation state: in a salt it's usually smaller, and in an alloy it also counts how the atoms share the space.", "Our own script averages the atoms' charges, and gives any maximum of the density on a bond between two like atoms of a non-metal or metalloid to those atoms.", "Electrons between the atoms, as in an electride, count as an atom's unless the density has a maximum there.", "The values leave out spin–orbit coupling."], "values": {"mean_charges_e": {"Ag": -0.06, "In": 0.45, "Sb": -0.07}, "charges_of_unlike_sites_e": {"Ag1": -0.13, "Ag2": 0.01, "Ag3": -0.07}, "mean_basin_volumes_Å3": {"Ag": 18.2, "In": 18.4, "Sb": 23.1}}, "structure": {"cell": {"a": 4.197, "c": 8.561}, "sites": [["Ag", "1a", 0, 0, 0], ["Ag", "1b", 0, 0, 0.5], ["Ag", "4i", 0, 0.5, 0.2442], ["In", "1c", 0.5, 0.5, 0], ["Sb", "1d", 0.5, 0.5, 0.5]], "relaxed_in": "r²SCAN", "starting_structure": "a calculated one from the Alexandria database"}, "ground_state": {"method": "r²SCAN", "program": "our DFT code", "energy_above_hull_meV_per_atom": 64, "magnetic_order": "none"}, "run_times": {"this_property": ["Our DFT code, r²SCAN single point with Bader charges (8 atoms, 576 k-points): 41 s on 4 vCPUs (Intel Xeon)."]}}